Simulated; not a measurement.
{"formula": "La12Co6Au", "space_group": "Im-3", "property": "magnetic ordering temperature, exchange couplings and magnons", "method": {"name": "r²SCAN linear response, with a classical Monte Carlo", "program": "The DFT code and UppASD 6.0.2"}, "notes": ["The spins are turned slightly, with all the electrons free to relax, and the energy is mapped on E = −Σ J e·e over pairs of unit vectors, so a positive J favours parallel spins.", "The model leaves out anisotropy, which can hold a collinear order against a small gain.", "The Curie–Weiss temperature is much rougher than an ordering temperature, and can have the wrong sign where couplings compete.", "A coupling's neighbours are the number of such pairs that an atom of its first site has, on average.", "The values leave out spin–orbit coupling.", "The remaining notes are on the crystal's structure and ground state.", "r²SCAN puts the magnetic metals Cr, Fe and Co too low in energy beside many of their compounds, so one that has been made can seem unstable, most of all where that element is among its competing phases.", "r²SCAN can give a metal moments that are too large, or that the real one lacks, and can choose the wrong order."], "caution": "Some of these results are doubtful; see the notes after them.", "values": {"curie_temperature_K": null, "mean_field_temperature_K": null, "curie_weiss_temperature_K": 148, "model_keeps_the_order": false, "magnon_bandwidth_meV": null, "mean_spins_by_hirshfeld_partitioning_μB": {"Co": 0.8}, "chief_couplings": [{"pair": "Co–Co", "distance_Å": 2.28, "neighbours": 1, "spins": "parallel", "J_meV": 74.5}, {"pair": "Co–Co", "distance_Å": 4.07, "neighbours": 4, "spins": "67% opposed", "J_meV": -3.0}, {"pair": "Co–Co", "distance_Å": 6.29, "neighbours": 4, "spins": "67% opposed", "J_meV": 2.6}, {"pair": "Co–Co", "distance_Å": 6.49, "neighbours": 8, "spins": "67% opposed", "J_meV": -2.3}, {"pair": "Co–Co", "distance_Å": 8.07, "neighbours": 8, "spins": "67% opposed", "J_meV": -1.0}, {"pair": "Co–Co", "distance_Å": 10.1, "neighbours": 6, "spins": "parallel", "J_meV": {"from": -2.3, "to": -0.3}}]}, "structure": {"cell": {"a": 10.1}, "sites": [["La", "24g", 0, 0.1913, 0.3077], ["Co", "12e", 0.1128, 0, 0.5], ["Au", "2a", 0, 0, 0]], "relaxed_in": "r²SCAN", "starting_structure": "a calculated one from the Alexandria database"}, "ground_state": {"method": "r²SCAN", "program": "dft", "energy_above_hull_meV_per_atom": 80, "magnetic_order": "ferrimagnetic", "kind_of_order_is_decided_in_this_method": false}, "notes_on_the_results": {"notes": ["In this calculation it is a metal. The moment on La (0.16 μB) counts as induced, and not as a spin. Induced moments are by Hirshfeld's partitioning. The spins of Co are given the atoms' own moments, by Hirshfeld's partitioning, since the DFT code's figure for the moment that turns with each is much smaller, or of the other sign. The magnons depend on that choice, and are rough.", "All of one atom's couplings add up to: Co +77.8 meV. In such a sum each counts as positive where it favours this order. The model fades them out between 12 and 24 Å, and each sum is of the faded ones, though the chief couplings are given whole. Pairs that the crystal's symmetry relates have different couplings in this order, which no Heisenberg model on a rigid lattice would give. The couplings are therefore averaged, and then add up to: Co +74.7 meV. In the model, parallel spins lie 18 meV per spin above this order, with the structure held.", "Cooled in UppASD, the model ends in a spiral or canted state, 5.9 meV per spin below this order. That gain is 13.6% of the cooled state's energy. In that state the Co–Co pairs at 6.49 Å that are opposed in this order have a mean cosine of 0.00, and the Co–Co pairs at 10.10 Å that are parallel in this order have a mean cosine of −0.98. That is for the averaged couplings. With those that were calculated, a small turn lowers this order's energy markedly, so a canted state or another order may lie lower.", "In a classical Monte Carlo (UppASD) the cooled state orders at 34 K, against 335 K in mean field. Since that state isn't the collinear order that was calculated, neither of its temperatures is given as a value. Couplings from small turns may not hold so far from the calculated order, so they suggest only that turning some spins would lower it. Moments this small change their size as they turn, which the model leaves out, so the temperatures may be wrong by a factor of two or more. In a ferrimagnet the Curie–Weiss temperature describes only the susceptibility far above the transition, and says little about the transition itself.", "The response is on a k-mesh of 216 points, with a smearing of 0.1 eV.", "A metal's distant couplings converge slowly. In our test on 142 metals of up to 16 atoms, by the force theorem, a k-mesh 1.5 times as fine, with the couplings faded out by 36 Å, changed the mean-field temperature by a median 1%. It changed those stiffnesses and magnon speeds that we would give as values by a median 3%, and one in ten by over 14%, and it reversed the order's stability against small turns in 9 of the metals.", "The remaining notes are on the crystal's structure and ground state.", "The magnetic order is undecided, since the lowest states are too close to rank with confidence.", "A non-collinear magnetic order, of which none was calculated, is likely to be lower."]}, "run_times": {"this_property": ["r²SCAN single point (19 atoms, 3×3×3 k-mesh, spin-polarised, light settings): 41 s on 4 vCPUs (Intel Xeon).", "r²SCAN single point with exchange couplings (19 atoms, 6×6×6 k-mesh, spin-polarised): 26 min on 16 vCPUs (Intel Xeon).", "UppASD, classical Heisenberg Monte Carlo temperature scan with the model's ground state (6 spins and 2,055 couplings per cell, supercells of some thousands of spins): 15 min on 2 vCPUs (AMD EPYC).", "Together these used 7.5 vCPU-hours."]}}